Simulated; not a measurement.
{"formula": "SrAuSi3", "space_group": "I4mm", "property": "relaxed structure and ground state", "method": {"name": "AM05", "program": "VASP 6.6.1", "in_general": "The crystal is relaxed with density functional theory in VASP, a plane-wave PAW code, using AM05, a GGA functional, with spin. DFT starts from a learned potential's guess (PET-MAD or PET-OMat) where that lies near the starting structure, and from the starting structure too where the guess goes far. A few collinear magnetic orders are tried wherever a moment survives, and the relaxation keeps the starting symmetry unless such an order lowers it. All this is at 0 K, for perfectly ordered crystals, without zero-point energy, spin–orbit coupling, a Hubbard U or long-range dispersion forces. VASP gives the energies, forces and stresses, and our own optimiser moves the atoms and the cell, with the stress corrected for the finite cutoff."}, "values": {"volume_Å3_per_atom": 18.94, "density_g_per_cm3": 6.47, "formation_energy_eV_per_atom": -0.442, "band_gap_eV": 0.0, "magnetic_order": "none"}, "structure": {"cell": {"a": 4.398, "c": 9.79}, "sites": [["Sr", "2a", 0, 0, 0], ["Au", "2a", 0, 0, 0.3652], ["Si", "2a", 0, 0, 0.6194], ["Si", "4b", 0, 0.5, 0.2423]], "relaxed_in": "AM05", "starting_structure": "a calculated one from the Materials Project", "before_relaxation": {"space_group": "I4mm", "cell": {"a": 4.428, "c": 9.91}, "sites": [["Sr", "2a", 0, 0, 0], ["Au", "2a", 0, 0, 0.3658], ["Si", "2a", 0, 0, 0.6205], ["Si", "4b", 0, 0.5, 0.2432]]}}, "notes_on_the_results": {"notes": ["Relaxed SrAuSi₃: space group I4mm, 5 atoms in the primitive cell, 18.94 Å³ per atom, 6.47 g/cm³", "Neighbours: Sr has 12 Si (4 at 3.23, 4 at 3.32 and 4 at 3.35 Å) and 4 Au at 3.38 Å [1 more Si at 3.73 Å]. Au has 5 Si (1 at 2.49 and 4 at 2.51 Å) and 4 Sr at 3.38 Å. Si1 has 1 Au at 2.49 Å, 4 Si at 2.51 Å and 4 Sr at 3.32 Å [1 more Sr at 3.73 Å]. Si2 has 2 Au at 2.51 Å, 2 Si at 2.51 Å and 4 Sr (2 at 3.23 and 2 at 3.35 Å) [4 more Si at 3.11 Å].", "Formation energy: −0.442 eV per atom, from fcc Sr (space group Fm-3m), fcc Au (space group Fm-3m) and Si (space group Fd-3m).", "Magnetism: no moments survive from a start with parallel spins.", "Band gap (AM05): none, so it is a metal. The density of states at the Fermi level, averaged over about 0.1 eV, is 0.25 per eV per atom."]}, "run_times": {"this_calculation": ["VASP, AM05 single point, 2 runs (5 atoms): 23 s (75 k-points, spin-polarised, light settings) and 29 s (512 k-points) on 16 vCPUs.", "The learned potential PET-OMat, finite-difference Hessian to precondition DFT's relaxation, 2 runs (5 atoms): 8 to 10 s each on 4 vCPUs (AMD EPYC).", "VASP, AM05 relaxation, 2 runs (5 atoms, 4 steps): 59 s (200 k-points) and 80 s (512 k-points) on 16 vCPUs (AMD EPYC).", "VASP, AM05 single point with band energies (5 atoms, 512 k-points, bands at 114 k-points): 37 s on 16 vCPUs (AMD EPYC).", "Together these used 62 vCPU-minutes."]}}